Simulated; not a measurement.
{"material": "amorphous Sb₃₁Se₃₅Te₃₄", "nominal_atomic_percent": {"Sb": 31.0, "Se": 35.0, "Te": 34.0}, "how_its_cells_were_made": "A learned potential (a NEP) cooled 6 melts of about 100 atoms (starting temperature 1200 K) at 0.7 to 6.3 K/ps, under 0.3 GPa, and another, PET-MAD, annealed them. VASP, in r²SCAN+rVV10 without spin, then relaxed each glass's atoms and volume at 0 K. The melts were cooled under a load, which was chosen to bring six trial glasses near their measured densities. So fast a quench leaves more disorder than a real glass has, and the composition may really crystallise or unmix.", "cell": "Number 1 of 5. One cell's values scatter about the glass's.", "atoms_in_the_cell": {"Sb": 32, "Se": 36, "Te": 35}, "structure": {"method": "A learned potential's quench, last relaxed in r²SCAN+rVV10 by our DFT code.", "cubic_cell_side_angstrom": 15.062, "positions_angstrom": {"Sb": [[7.69, 7.11, 5.71], [4.51, 1.14, 3.11], [2.13, 1.02, 14.06], [9.51, 10.19, 3.91], [13.05, 9.85, 2.0], [1.16, 5.92, 12.02], [13.19, 5.27, 9.58], [13.52, 3.72, 14.66], [0.72, 9.39, 13.99], [10.71, 13.23, 1.22], [7.28, 7.12, 0.6], [5.57, 14.96, 9.33], [13.5, 0.95, 2.01], [9.98, 1.3, 3.64], [5.23, 13.8, 0.3], [0.69, 12.96, 4.18], [4.67, 10.11, 1.3], [6.57, 10.87, 10.31], [1.68, 7.54, 2.12], [7.03, 3.66, 2.69], [10.14, 2.3, 10.49], [14.43, 11.34, 8.5], [4.6, 5.76, 10.21], [10.15, 13.43, 11.0], [3.96, 4.97, 5.32], [9.71, 4.32, 14.93], [2.42, 2.5, 8.75], [8.96, 6.31, 9.97], [12.08, 13.36, 4.88], [8.17, 11.61, 13.74], [2.87, 11.85, 11.22], [2.65, 8.82, 8.62]], "Se": [[10.82, 0.53, 12.28], [4.9, 11.49, 14.07], [2.22, 6.26, 8.97], [3.35, 0.19, 8.01], [10.83, 0.97, 1.15], [12.33, 1.17, 4.71], [3.38, 4.62, 12.21], [1.62, 2.66, 6.25], [7.42, 13.07, 11.63], [10.51, 10.22, 1.44], [2.5, 4.57, 3.15], [8.36, 4.2, 8.42], [13.67, 3.56, 2.2], [14.08, 1.19, 14.38], [9.35, 7.54, 3.78], [14.73, 3.91, 11.26], [4.7, 0.42, 13.48], [1.92, 0.1, 11.59], [9.64, 13.45, 3.59], [2.95, 9.2, 11.18], [5.8, 6.36, 3.99], [8.62, 10.48, 8.75], [7.23, 9.68, 1.35], [7.86, 13.89, 0.01], [1.8, 12.15, 8.86], [7.12, 4.02, 0.07], [7.0, 1.02, 2.37], [9.78, 6.91, 14.91], [1.23, 10.08, 1.37], [2.94, 12.17, 5.22], [10.71, 13.04, 7.19], [7.74, 2.29, 11.35], [10.76, 11.97, 13.04], [5.02, 2.57, 5.26], [13.16, 13.02, 2.02], [5.18, 12.45, 8.71]], "Te": [[3.04, 8.43, 4.45], [0.57, 9.57, 5.19], [14.77, 0.5, 10.33], [6.43, 7.75, 12.94], [0.65, 12.1, 13.09], [10.93, 7.38, 7.97], [12.46, 6.77, 5.02], [3.89, 7.55, 0.29], [9.87, 0.31, 7.92], [0.9, 5.07, 14.74], [14.63, 13.9, 6.52], [14.41, 9.04, 10.41], [4.06, 3.53, 1.44], [7.29, 0.68, 7.1], [9.38, 4.79, 6.16], [8.0, 11.67, 6.58], [14.94, 6.93, 6.26], [1.6, 13.69, 0.45], [8.76, 8.91, 11.99], [10.01, 4.16, 2.71], [11.07, 5.05, 11.5], [5.46, 8.48, 8.18], [12.58, 2.95, 8.05], [6.39, 12.21, 3.52], [13.35, 13.22, 10.4], [13.03, 9.05, 14.3], [1.37, 0.38, 2.94], [11.71, 9.36, 9.82], [5.04, 3.51, 8.58], [7.16, 4.83, 11.95], [12.91, 7.03, 2.33], [4.88, 13.8, 5.17], [14.43, 3.92, 6.16], [5.85, 10.01, 5.73], [12.03, 10.35, 5.21]]}}, "density": {"method": "The volume that VASP's r²SCAN+rVV10 gave after the learned potential's quench.", "known_error": "It was about 4% under the measured density in 32 chalcogenide glasses and films.", "g_per_cm3": 5.45}, "thermal_conductivity": {"method": "Calculated by the harmonic theory of Allen and Feldman, in r²SCAN+rVV10 without spin, by our plane-wave PAW DFT code. That relaxed the cell's atoms again at its volume, to 0.003 eV/Å, and found its force constants by perturbation theory, at 300 eV and Γ. They were interpolated to 4×4×4 wavevectors. The long-ranged forces of the Born charges are left out in this cell, where the filled and empty levels at that k-point, which may be a defect's, lie within 0.5 eV, and the levels there are smeared by 0.05 eV. A mode's diffusivity sums its couplings to the others by the heat flux, and we gave that sum's delta function a Gaussian's standard deviation of 0.28 meV, which is four spacings of the lower half of the modes. The modes have Bose–Einstein statistics, and the structure is frozen at every temperature. Anharmonicity, the long free paths of sound waves, any electrons' heat and a film's interfaces are left out.", "known_error": "It usually reads low, and it failed its check on changes. For about 35 chalcogenide glasses and films at room temperature, it gave a median of about 0.75 of the measured value, and 0.6 to 1.15 for eight in ten. Most bulk selenides read about 0.7, as did Ge₂Sb₂Te₅, the best-measured film, while one laboratory's films and two Te-rich glasses mostly read high. It followed the changes among bulk Ge–Ga–Se glasses, but among like tellurides it did worse than assuming none. Other temperatures are unchecked, and many such glasses soften or crystallise below 600 K.", "at_300_k_w_per_m_k": 0.155, "along_x_y_and_z_at_300_k_w_per_m_k": [0.175, 0.157, 0.134], "by_temperature_w_per_m_k": {"100 K": 0.145, "150 K": 0.151, "200 K": 0.154, "250 K": 0.155, "300 K": 0.155, "400 K": 0.156, "500 K": 0.156, "600 K": 0.157}}, "notes_on_the_results": {"remarks": ["1 of the 6 melts showed Bragg peaks at first, and ended amorphous only when cooled again, faster.", "One melt gave no relaxation. The relaxation stalled."]}, "run_times": ["r²SCAN+rVV10 relaxation, perturbation theory and Allen–Feldman sums in our DFT code (103 atoms): 3,391 s on 16 vCPUs (AMD EPYC)."]}